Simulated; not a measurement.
{"formula": "CsH3F4", "space_group": "R-3c", "property": "spin–orbit splittings at the band edges", "method": {"name": "r²SCAN with spin–orbit coupling", "program": "dft", "known_error": "In our tests on 11 semiconductors with no atom heavier than tellurium, r²SCAN's split-off energies were typically 5% under the measured ones (in Carrier and Wei, arXiv:cond-mat/0403409), while its gaps are usually too narrow, and its spin splittings have had only one test against measurement (Sakano et al., arXiv:1205.3005)."}, "notes": ["The bands, and so the gap, were made self-consistent with spin–orbit coupling, with no atom moved.", "The crystal has an inversion, which with time reversal keeps every level twofold, so no band's spins are split.", "The remaining notes are on the crystal's structure and ground state.", "The gap of a halide in r²SCAN is typically 25 to 35% too narrow, by our tests."], "values": {"r²SCAN_gap_without_the_coupling_eV": 8.17, "r²SCAN_gap_with_the_coupling_eV": 8.16, "valence_top_at": "Γ", "conduction_bottom_at": "Γ", "valence_spin_splitting_meV": 0, "valence_spin_splitting_coefficient_α_eV_Å": 0, "conduction_spin_splitting_meV": 0, "conduction_spin_splitting_coefficient_α_eV_Å": 0}, "structure": {"cell": {"a": 8.098, "c": 12.741}, "sites": [["Cs", "6b", 0, 0, 0], ["H", "18e", 0.176, 0, 0.25], ["F", "6a", 0, 0, 0.25], ["F", "18e", 0.2967, 0, 0.25]], "relaxed_in": "r²SCAN", "starting_structure": "a guess, made by putting other elements into another crystal's structure, and relaxing or resizing it with learned potentials"}, "ground_state": {"method": "r²SCAN", "program": "dft", "energy_above_hull_meV_per_atom": 0, "magnetic_order": "none"}, "notes_on_the_results": {"notes": ["Without the coupling, neither edge is a threefold level that lies clear of the other bands, so no split-off energy is given."]}, "run_times": {"this_property": ["r²SCAN+SOC single point with band energies (16 atoms, 50 k-points, with a search for the band edges over many further k-points): 6 s on 16 vCPUs (AMD EPYC)."]}}